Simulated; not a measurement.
{"formula": "LiAlSi2O6", "space_group": "P2_1/c", "property": "effective masses", "method": {"name": "r²SCAN without spin–orbit coupling or phonons, as the bare bands' conductivity masses, averaged over each edge's carriers at 300 K", "program": "The DFT code and BoltzTraP2 26.3.1", "known_error": "We have no test on bands as narrow as its holes', whose masses depend strongly on the functional, and whose real carriers often hop as small polarons, while in our tests the electrons' masses of 12 semiconductors were 8% off HSE06's."}, "notes": ["A carrier's mass is the harmonic mean over directions.", "The distance to the next band is the least at one k-point, among the states within 0.1 eV of the edge.", "Coordinates of k are in the reciprocal axes of the conventional cell.", "The remaining notes are on the crystal's structure and ground state.", "The gap in r²SCAN is typically 20 to 30% too narrow, by our tests."], "structure": {"cell": {"a": 9.076, "b": 8.437, "c": 5.166, "beta": 102.69}, "sites": [["Li", "4e", 0.2485, 0.0136, 0.4824], ["Al", "4e", 0.2499, 0.6548, 0.4784], ["Si", "4e", 0.0484, 0.1577, 0.8086], ["Si", "4e", 0.453, 0.1574, 0.2249], ["O", "4e", 0.1079, 0.2195, 0.1113], ["O", "4e", 0.1219, 0.5108, 0.2761], ["O", "4e", 0.1375, 0.669, 0.7565], ["O", "4e", 0.3616, 0.67, 0.2023], ["O", "4e", 0.3826, 0.515, 0.6721], ["O", "4e", 0.3912, 0.2211, 0.48]], "relaxed_in": "r²SCAN", "starting_structure": "a calculated one from the Materials Project"}, "values": {"electron_mass_mₑ": 0.48, "electron_masses_by_direction_mₑ": {"along b": 0.46, "at 23° from the normal to the ab plane": 0.47, "at 3° from [10−1]": 0.49}, "electron_density_of_states_mass_mₑ": 0.47, "effective_density_of_conduction_states_at_300_K_per_cm3": 8.1e+18, "conduction_bottom_at": "Γ", "distance_to_the_next_conduction_band_eV": 1.69, "hole_mass_mₑ": 5.6, "hole_masses_by_direction_mₑ": {"at 6° from the normal to the ab plane": 3.1, "along b": 6.0, "at 6° from a": 21}, "hole_density_of_states_mass_mₑ": 5.1, "effective_density_of_valence_states_at_300_K_per_cm3": 2.9e+20, "valence_top_at": "zone-boundary point k = (0.5, 0, 0)", "distance_to_the_next_valence_band_eV": 0.0}, "ground_state": {"method": "r²SCAN", "program": "dft", "energy_above_hull_meV_per_atom": 7, "magnetic_order": "none"}, "run_times": {"this_property": ["r²SCAN single point with band energies, 5 runs (40 atoms, 24 k-points): from 13 s (bands at 48 k-points) to 40 s (bands at 320 k-points) on 16 vCPUs (AMD EPYC), summing to 2.3 min.", "BoltzTraP2, band interpolation and Boltzmann transport (40 atoms, 8 bands, 434 irreducible k-points): 7 s on 4 vCPUs (AMD EPYC).", "Together these used 37 vCPU-minutes."]}}